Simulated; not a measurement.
{"formula": "Ag2Rh3O8", "space_group": "C2/m", "property": "magnetocrystalline anisotropy and orbital moments", "method": {"name": "r²SCAN with spin–orbit coupling, by second variation with a local stand-in for r²SCAN's exchange–correlation kernel in the spins' response", "program": "dft", "known_error": "On 20 ferromagnetic metals in our tests, given their measured structures and orders, it had the measured easy direction for 15 and the anisotropy constant within a factor of two for 10, but another order can reverse its sign."}, "notes": ["These values belong to the calculated collinear order, which may well not be the real one, and another order would have others.", "The finest k-mesh has 2,016 points, with 97 empty bands and a smearing of 0.1 eV.", "An element's sites are numbered as they come in the structure.", "The remaining notes are on the crystal's structure and ground state.", "Without a U, r²SCAN can turn an insulating oxide or halide with moments into a metal.", "r²SCAN can give a metal moments that are too large, or that the real one lacks, and can choose the wrong order."], "caution": "The crystal's structure or ground state is in some doubt; see the notes after the results.", "values": {"anisotropy_constant_MJ_per_m3": null}, "structure": {"cell": {"a": 11.559, "b": 6.091, "c": 5.229, "beta": 118.11}, "sites": [["Ag", "4i", 0.3018, 0, 0.797], ["Rh", "2a", 0, 0, 0], ["Rh", "4h", 0, 0.2574, 0.5], ["O", "4i", 0.0996, 0, 0.7677], ["O", "4i", 0.3912, 0, 0.2747], ["O", "8j", 0.0984, 0.2229, 0.2898]], "relaxed_in": "r²SCAN", "starting_structure": "a calculated one from the Alexandria database"}, "ground_state": {"method": "r²SCAN", "program": "dft", "energy_above_hull_meV_per_atom": 103, "magnetic_order": "ferromagnetic", "kind_of_order_is_decided_in_this_method": false}, "notes_on_the_results": {"notes": ["None of the figures below is given as a value, since it is an oxide or a halide that comes out as a metal, which is often false and then spoils the anisotropy.", "Spin–orbit coupling is added to the collinear state by second variation. In r²SCAN the spin moments within atomic spheres are Ag 0.04; Rh1 0.07; Rh2 0.37 and −0.23; O1 0.03; O2 0.04; O3 0.15 and −0.09 μB.", "The easiest direction comes out as b. Spins along [0.36 0 1] cost 0.004 meV per magnetic atom more, and along [−0.90 0 1], the hardest, 1.661. The barrier between the first two is K = 0.004 MJ/m³, to within about 0.146 from the k-points and their smearing.", "Orbital moments within atomic spheres, in second variation, with the spins along b and then along [0.36 0 1], and positive where parallel to the atom's spin: Ag 0.007 and 0.008; Rh1 0.007 and 0.009; Rh2 0.028 and 0.006; O3 0.003 and 0.003 μB.", "The remaining notes are on the crystal's structure and ground state.", "Started from a learned potential's guess instead, DFT relaxes the crystal into another form, with space group C2/m and 12.40 Å³ per atom, which is 8 meV per atom lower, and which the energy above the hull doesn't count.", "In its magnetic order, a distortion shifts atoms by up to 0.02 Å, which is averaged out in the structure that is given.", "The ground state leaves out spin–orbit coupling, which is strong on Rh, and can change or remove the moments, and with them the order and any gap."]}, "run_times": {"this_property": ["r²SCAN single point with force-theorem magnetic anisotropy, 2 runs (13 atoms, 252 k-points, spin-polarised): 2.9 min and 14 min (2,016-point k-mesh for the non-self-consistent bands) on 16 vCPUs (Intel Xeon).", "pymatgen, Ewald sums of magnetic dipoles: 1 s on 4 vCPUs (AMD EPYC).", "Together these used 4.5 vCPU-hours."]}}